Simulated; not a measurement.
{"fragment": "H", "formula": "H", "covered_by": "F*, 10 in the cell, or 10.3 a nm²", "face": "CsCl-type RuSi(110)", "about": "Part of a network of reactions for the thermal atomic layer deposition of RuSi on itself. The slab was cut from the crystal at rev-vdW-DF2's lattice (a = 2.931 Å), and is 6.3 Å thick, with its lowest 50% of atoms held and Ru and Si outermost. In rev-vdW-DF2 it had the lowest surface energy of 8 endings of 5 low-index faces that aren't polar, each in its smallest cell, at chemical potentials midway between those of the film's equilibria with its two neighbouring solids. In rev-vdW-DF2's tests of this slab with Cl, CO and an adatom, a finer k-mesh than the energies' moved an energy of adsorption by up to 0.03 eV (1.5%), a wider cell (where the site was the same) by 0.02 eV (1.1%), and more held layers by 0.04 eV (2.2%), where the percentages are of those energies' mean size. The film is taken to be this form of the crystal, though it may grow in another, or be amorphous.", "method": "Plane-wave PAW DFT in our DFT code. rev-vdW-DF2 made the structures and vibrations, from starts that learned potentials proposed, and r²SCAN+rVV10, optB88-vdW and RPBE are single points on those structures. optB88-vdW is close kin to rev-vdW-DF2, so their agreement shows little. RPBE has no dispersion, so it binds large fragments too weakly, to the slab and to each other. A star marks what is adsorbed. Energies are electronic, with no zero-point energy unless they say so. PET-MAD ran with D3 dispersion. The slab is Ru32Si32, with its lowest 32 atoms held, in a cell of 0.97 nm² by 22.5 Å, with a dipole correction. Its k-mesh is 2×2 shifted for structures and 3×3 for energies, which are extrapolated from a Gaussian smearing of 0.2 eV. Each energy had a search for lower electronic states. rev-vdW-DF2's also tested for a magnet, and the other methods have spin only where it found one. In a bond or a structure the slab's atoms are marked (s) and the layer's (l), and z is from the slab's highest atom under the layer alone. Atoms count as bonded within 1.22 times the sum of their covalent radii plus 0.1 Å, and hollows of different stacking aren't told apart. Wavenumbers are with the slab held still, so by the reduced mass the stretch of a bond to one of its atoms is too low, by up to about half where that atom is much the lighter. The layer is held still too, so the stretch of a heavy atom's bond to one of its light atoms can be several times too low. The layer's copies are spectators, and whatever the equation names is added to them. Every structure has that same count, which stay whole on the slab but are arranged anew, and its energy is taken against the layer alone, as its own search arranged it, which needn't be the lowest way. What is added can squeeze the spectators into the rest of a small cell, which can cost more than on a wide face at this coverage. Only a metal atom that is added, bare or in a complex, may bond to spectators, and not if one of its ligands is their like. Any other bond to one counts as another species, and so as another step. Whether such a layer would form, or last at a process's temperature, isn't tested here.", "the_layer_alone_in_rev-vdW-DF2": {"copies_by_their_bonds": {"F to 1 Si": 10}, "it_rebuilds_the_face": "It moves atoms of the slab by up to about 1.8 Å."}, "known_errors": ["Against 9 binding energies of H, O and small molecules on Ru, Rh and Ir, derived from measurements, the mean absolute error was 0.33 eV (29% of the mean size) in rev-vdW-DF2, 0.49 (43%) in r²SCAN+rVV10, 0.33 (29%) in optB88-vdW and 0.29 (25%) in RPBE. In rev-vdW-DF2, all of them were too strong. RPBE's error is mostly that of NH₃ and two alkanes, which it binds too weakly or not at all. In rev-vdW-DF2, 7 differences between them of over 0.2 eV (0.61 on average) were 25% off, and 100% had the right sign. So rev-vdW-DF2 missed our pass mark (0.2 eV and 25%, with differences under 50% off and 85% right in sign). Trends between faces are barely tested. No measured case had a halogen, a precursor or a large ligand, or was on Mo or a compound.", "That check is of clean faces. Among spectators only two values were checked, water's binding among O on Ru and CO's barrier to burning among O on Rh (with 0.44 of a layer, against the measured 0.5), and the mean absolute error was 0.18 eV (20% of the mean size) in rev-vdW-DF2, 0.33 (37%) in r²SCAN+rVV10, 0.18 (21%) in optB88-vdW and 0.27 (30%) in RPBE. These are too few for a pass.", "A lower arrangement may exist. A fragment that is no step's reactant has seldom had such a start.", "Of 161 random states and tops on covered faces, a search twice as long from another seed found one lower by over 0.1 eV for 29 (18%), by 1.12 eV at most, and only a higher one for 25. It found one for 1 of the 2 that had none.", "In 14 random cases with no spin in the narrower cells, VASP's r²SCAN+rVV10 gave the saddles' heights over their two ends within 0.008 eV of this program's on average (1.0% of their mean size), and 0.04 eV at worst."], "search": "The learned potential PET-MAD relaxed 128 starts, and then 64 changes to the lowest. Some were set aside, as one of the slab's atoms left its site (4 starts); a spectator rose out of contact with the slab (1 start); it bonded to a spectator (1 start). Another learned potential relaxed the lowest again. DFT relaxed 5 of the proposed structures.", "reaction": "0.5 H2(g) → H*", "its_energy_eV": {"covered": {"r²SCAN+rVV10": -0.83, "optB88-vdW": -0.62, "RPBE": -0.55, "signs": "agree"}, "clean": {"rev-vdW-DF2": -0.22, "r²SCAN+rVV10": -0.28, "optB88-vdW": -0.19, "RPBE": -0.09}}, "rise_from_the_clean_face_eV": {"rev-vdW-DF2": -0.44, "r²SCAN+rVV10": -0.55, "optB88-vdW": -0.43, "RPBE": -0.46, "range": "0.12 eV, 26% of their mean size (0.12 eV without RPBE)", "signs": "agree"}, "in_rev-vdW-DF2": {"bonded": "H to 1 Ru and 1 Si", "bonded_on_the_clean_face": "H to 1 Ru", "bonds_to_the_slab_Å": {"H1–Ru(s)": [1.68], "H1–Si(s)": [1.8]}, "bader_charge_e": -0.27, "work_function_eV": {"the_layer_alone": 6.86, "with_it": 6.86}, "wavenumbers_cm-1": "453 806 1818", "to_the_nearest_spectators_Å": ["H1–F(l) 2.16", "H1–F(l) 2.55", "H1–F(l) 2.61"], "structure_Å": "H1 0.00 0.00 -0.01; Si(s) -0.57 -1.70 -0.07; Ru(s) -0.93 0.20 -1.38; F(l) 2.09 0.42 0.34; F(l) -0.85 -1.89 1.49; F(l) 0.91 -2.44 -0.16"}, "doubts": ["Some of these results are doubtful; see the notes after them."], "notes_on_the_results": {"doubts": ["H*, with the layer, moves an atom of the slab by about 2.11 Å, so it doesn't simply lie on the face as that was cut.", "In rev-vdW-DF2 1 of 5 starts of H* didn't stay as they were. The lowest of those moved an atom of the surface by 2.5 Å, 0.04 eV above the given state.", "The layer itself may not last. In rev-vdW-DF2 a structure of it in which one of the slab's atoms left its site lay 0.87 eV lower, and was set aside."]}, "run_times": ["a search for a fragment's layers with the learned potential PET-MAD (84 atoms): 1,757 s on 16 vCPUs (AMD EPYC).", "anneals by molecular dynamics, and relaxations with a learned potential, and not DFT (74 atoms): 110 s on one shared H100.", "relaxations with a learned potential, and not DFT, 2 runs (74 to 75 atoms): 2 s each on one shared H100.", "rev-vdW-DF2 relaxation of a slab in our DFT code, 10 runs (74 to 75 atoms): 60 to 233 s each on 16 vCPUs (AMD EPYC, Intel Xeon).", "rev-vdW-DF2 single point on a slab in our DFT code, with a search for lower electronic states, 6 runs (74 to 75 atoms): 16 to 797 s each on 16 vCPUs (AMD EPYC, Intel Xeon).", "a search for a fragment's poses with the learned potential PET-MAD (65 atoms): 61 s on 16 vCPUs (AMD EPYC).", "a search for a fragment's poses among spectators with the learned potential PET-MAD (75 atoms): 509 s on 16 vCPUs (AMD EPYC).", "r²SCAN+rVV10 single point on a slab in our DFT code, with a search for lower electronic states, 3 runs (74 to 75 atoms): 73 to 506 s each on 16 vCPUs (AMD EPYC, Intel Xeon).", "optB88-vdW single point on a slab in our DFT code, with a search for lower electronic states, 3 runs (74 to 75 atoms): 38 to 43 s each on 16 vCPUs (AMD EPYC, Intel Xeon).", "RPBE single point on a slab in our DFT code, with a search for lower electronic states, 3 runs (74 to 75 atoms): 28 to 56 s each on 16 vCPUs (AMD EPYC, Intel Xeon).", "rev-vdW-DF2 force constants of an adsorbate by finite differences in our DFT code (75 atoms): 77 s on 16 vCPUs (AMD EPYC)."]}